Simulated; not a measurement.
{"formula": "Ca2YSbO6", "space_group": "Pc", "property": "second-order optical susceptibility", "method": {"name": "r²SCAN perturbation theory to third order, for the electrons at low frequency with the ions held", "program": "The DFT code, with our own scripts for the figures over directions", "known_error": "In our tests on 17 crystals with gaps over 1.5 eV in r²SCAN, a main entry was typically 15% from the one measured with infrared light and at worst 3 times it, in NaNO₂, and small entries were far rougher."}, "notes": ["The response has local fields but no excitons, and keeps r²SCAN's own gap, which is about 4.8 eV on its k-mesh, though a mesh can miss the band edges.", "d is half of χ⁽²⁾, in Voigt's notation with x along a, y along b and z normal to both. Symmetry, and Kleinman's at low frequency, gives the entries that aren't listed, and all change sign in the inverted crystal.", "A powder's d is Kurtz and Perry's root mean square over orientations, which ignores phase matching. The largest d is a size, without its sign.", "Miller's ratio is the powder's d over the cube of the mean linear susceptibility.", "The values leave out spin–orbit coupling.", "The remaining notes are on the crystal's structure and ground state.", "The gap in r²SCAN is typically 20 to 30% too narrow, by our tests."], "structure": {"cell": {"a": 5.541, "b": 5.836, "c": 9.735, "beta": 124.14}, "sites": [["Ca", "2a", 0, 0.198, 0], ["Ca", "2a", 0.2304, 0.245, 0.7466], ["Y", "2a", 0.4531, 0.3133, 0.4886], ["Sb", "2a", 0.7325, 0.2456, 0.2478], ["O", "2a", 0.0873, 0.0751, 0.3083], ["O", "2a", 0.393, 0.4288, 0.1975], ["O", "2a", 0.5012, 0.046, 0.6716], ["O", "2a", 0.6217, 0.318, 0.0194], ["O", "2a", 0.8208, 0.1857, 0.4749], ["O", "2a", 0.9948, 0.4793, 0.8285]], "relaxed_in": "r²SCAN", "starting_structure": "a guess, made by putting other elements into another crystal's structure, and relaxing or resizing it with learned potentials"}, "values": {"powder_d_pm_per_V": 1.09, "largest_d_with_pump_and_harmonic_polarised_alike_pm_per_V": 1.63, "light_polarised_for_that_d": "at θ = 72° from z and φ = 180° from x", "d_pm_per_V": {"d11": 1.2, "d32": 1.17, "d31": -0.88, "d12": -0.65, "d13": -0.51, "d33": 0.07}, "refractive_indices_for_light_polarised": {"at θ = 9° from z and φ = 180° from x": 1.894, "along b": 1.928, "at θ = 81° from z and φ = 0° from x": 1.931}, "miller_ratio_pm_per_V": 0.057}, "ground_state": {"method": "r²SCAN", "program": "dft", "energy_above_hull_meV_per_atom": 13, "magnetic_order": "none"}, "notes_on_the_results": {"notes": ["The remaining notes are on the crystal's structure and ground state.", "The crystal lies 13 meV per atom above another structure of this formula, one from our own calculations in space group P2_1/c."]}, "run_times": {"this_property": ["r²SCAN DFPT Raman tensors and χ⁽²⁾ with their ground state (20 atoms, 18 k-points, 32-point k-mesh for the density and further k-points of its own for the field's response): 2.0 min on 16 vCPUs (Intel Xeon)."]}}